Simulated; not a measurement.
{"formula": "Co3Rh", "space_group": "Pmmn", "property": "magnetic ground state among collinear orders", "method": {"name": "r²SCAN", "program": "dft", "known_error": "On metals of V to Ni other than oxides and halides in our tests, it told rightly whether a magnet has a net moment or is an antiferromagnet in 82 of 96, made strong magnets' net moments 14% too large on average, and gave moments to 13 of 22 that have no magnetic order. Its competing phases and elements may have used any of our builds. Put on one zero, their energies agreed within 0.13 meV per atom in nine of ten, but about one magnetic run in fifty ended in another state."}, "notes": ["The moments are spins alone, and a site's is that within a sphere whose radius is about 0.4 of its atom's shortest bond.", "A label such as Co1 counts that element's sites, in the structure's order.", "Moments that are too large can reverse the polarisation's sign, as they do in iron.", "r²SCAN puts the magnetic metals Cr, Fe and Co too low in energy beside many of their compounds, so one that has been made can seem unstable, most of all where that element is among its competing phases.", "In our tests r²SCAN made most magnetic metals' net moments too large, a few by over half. A weak moment can be several times too large, and even a large one may not be real."], "caution": "Some of these results are doubtful; see the notes after them.", "structure": {"origin_choice": 2, "cell": {"a": 4.099, "b": 5.12, "c": 4.434}, "sites": [["Co", "2a", 0.25, 0.25, 0.1835], ["Co", "4e", 0.25, 0.4996, 0.6609], ["Rh", "2b", 0.25, 0.75, 0.1608]], "relaxed_in": "r²SCAN", "starting_structure": "a calculated one from the Alexandria database"}, "values": {"magnetic_order": "ferromagnetic", "kind_of_order_is_decided_in_this_method": true, "net_moment_μB_per_formula_unit": 6.45, "magnetisation_T": 1.62, "site_moments_μB": {"Co1": 2.03, "Co2": 2.03, "Rh": 0.84}, "spin_polarisation_at_fermi_level_percent": -62, "list_of_orders": [{"order": "parallel spins", "energy_meV_per_magnetic_atom": 0}, {"order": "spins opposed in none of the Co1–Co2 pairs at 2.47 Å, none of the Co2–Co2 pairs at 2.50 Å, half of the Co1–Rh pairs at 2.56 Å and half of the Co2–Rh pairs at 2.56 Å (0.4 μB on Rh)", "energy_meV_per_magnetic_atom": 113}, {"order": "spins opposed in none of the Co1–Co2 pairs at 2.47 Å, half of the Co2–Co2 pairs at 2.50 Å, 1/4 of the Co1–Rh pairs at 2.56 Å and none of the Co2–Rh pairs at 2.56 Å (0.5 μB on Rh)", "energy_meV_per_magnetic_atom": 190}, {"order": "spins opposed in all of the Co1–Co2 pairs at 2.47 Å, all of the Co2–Co2 pairs at 2.50 Å, none of the Co1–Rh pairs at 2.56 Å and half of the Co2–Rh pairs at 2.56 Å (0.6 μB on Rh)", "energy_meV_per_magnetic_atom": 211}]}, "ground_state": {"method": "r²SCAN", "program": "dft", "energy_above_hull_meV_per_atom": 25}, "notes_on_the_results": {"notes": ["By their coarse meshes of k-points, the list's energies can be several meV off.", "The polarisation is averaged over about 0.1 eV, and is negative since it favours the minority spin.", "Another structure of this formula, one built by analogy with a form of RhIr₃, in space group Pm-3m, lies 7 meV per atom below the crystal.", "This is the lowest state found from 26 collinear starts. The list's distances and energies, per Co, are from rougher runs with fewer k-points, on the structure relaxed from parallel spins. With the two compared states relaxed and with the full k-points, the best other state lies 88 meV per Co higher. The list leaves out further states, from +243 up.", "The ground state leaves out spin–orbit coupling, which is strong on Rh, and can change or remove the moments, and with them the order and any gap."]}}